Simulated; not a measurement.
{"material": "Pm-3m FeNi₃(110) on Pm-3m YPd₃(110)", "family": "joints between two conductors", "design": {"substrate": "YPd3", "film": "FeNi3", "fit": 1}, "method": "One abrupt interface between two stoichiometric slabs in vacuum, at 0 K, with the film strained to the substrate. Indices are on the axes of each space group's standard setting. Each crystal was relaxed beforehand in r²SCAN+rVV10 in VASP. The learned potential PET-MAD ranked its faces and endings, and with D3 chose the arrangement, and but for magnetic metals and some other magnets set the film's thinning and inner displacements and each slab's far face, which DFT holds as they are. r²SCAN+rVV10 in our DFT code (PAW, 480 eV, dipole correction) relaxed up to 6 Å on each side of the interface, and the same atoms of each slab alone, for up to three pairs of endings. The values are those of the pair with the highest work of separation less the cost of its two cuts, which is the potential's less what the bare slabs gain in DFT.", "check_against_measurements": {"summary": "The works were compared with published values for 30 pairs. The 6 pairs of solid elements, whose values rest on estimated surface energies, were 0.27 J/m² off (root mean square), but the 24 of a metal on a carbide, nitride or boride, mostly measured as liquid drops and then raised by 28% (the median by which the solid metals' calculated surface energies exceed their liquids' measured surface tensions), were 1.3 J/m² too high on average, and their differences hardly beat predicting none (1.15 against 1.26 J/m²). The work functions of 41 faces, nearly all of elements, were 0.31 eV off, and 0.11 eV too low on average. Works between other compounds, and the distance, are unchecked. About a fifth of the library was added after this comparison: most of its magnets, ordered alloys and semimetals, every crystal of over 24 atoms, and those with Pr, Nd or a noble gas.", "properties": {"work of separation": {"bar": "missed, with an error in a change of 1.18 J/m², against a bar of 0.45 and 1.44 for predicting no change", "least_change_taken_as_resolved": "1.45 J/m²"}, "contact potential": {"bar": "missed, with an error in a change of 0.41 eV, against a bar of 0.30 and 0.82 for predicting no change", "least_change_taken_as_resolved": "0.45 eV"}}}, "warnings": ["Nothing tests how far the two crystals would react in time, or whether this interface could be grown. Other faces, endings or oxygen contents can give very different values."], "substrate": {"formula": "YPd3", "space_group": "Pm-3m", "lattice_lengths_A": [4.083, 4.083, 4.083], "face": "(110)", "cells_in_the_ending": 1, "outer_planes_before_relaxing": "Pd₂, YPd at 1.4 Å, Pd₂ at 2.9 Å", "on_the_relaxed_bare_face": "each element's outermost atom lies at a depth of 0.0 Å for Pd and 1.2 Å for Y", "bare_work_function_eV": 4.44}, "film": {"formula": "FeNi3", "space_group": "Pm-3m", "lattice_lengths_A": [3.505, 3.505, 3.505], "face": "(110)", "cells_in_the_ending": 1, "outer_planes_before_relaxing": "Ni₂, FeNi at 1.2 Å, Ni₂ at 2.5 Å", "on_the_relaxed_bare_face": "each element's outermost atom lies at a depth of 0.0 Å for Ni and 1.2 Å for Fe", "note": "The lattice lengths are the unstrained crystal's, and the bare levels the strained film's.", "bare_work_function_eV": 4.78}, "fit": "3 cells of FeNi₃(110) on 2 of YPd₃(110), with [1-11] along [1-10], in 47.2 Å² and 92 atoms; the film is strained by −4.9% and −4.9% in the plane and +5.4% along its normal", "values": {"work_of_separation_J_per_m2": 3.54, "shortest_distance_across_A": 2.4, "contact_potential_eV": 0.35}, "standard_errors": {"work_of_separation_J_per_m2": 0.01, "contact_potential_eV": 0.3}, "definitions": {"work_of_separation_J_per_m2": "The energy to part the interface into two relaxed slabs, with the film still strained.", "shortest_distance_across_A": "The shortest distance between an atom of the substrate and one of the film.", "contact_potential_eV": "The film's work function less the substrate's, on the bare faces that join.", "standard_errors": "Rough allowances for tied endings, a field in a slab, charge in r²SCAN's bands or a semimetal's gap on the k-mesh. They aren't statistical, and leave out the method's own error."}, "search": ["the learned potential PET-MAD, with D3's dispersion, relaxed 48 placings of 6 pairs of endings, and has a work of separation of 3.72 J/m² for this one", "YPd₃ ends, before relaxing and in one cell of its face, in Pd₂, YPd at 1.4 Å, Pd₂ at 2.9 Å", "FeNi₃ ends, before relaxing and in one cell of its face, in Ni₂, FeNi at 1.2 Å, Ni₂ at 2.5 Å", "the potential has no spin, and was given Cr in place of Fe", "in the search, ferromagnetic FeNi₃ kept its bulk's structure throughout"], "other_endings": ["in the same DFT with FeNi₃ ending in FeNi, Ni₂ at 1.2 Å, FeNi at 2.5 Å, which ranks 0.01 J/m² behind: contact potential −0.25 eV and work of separation 3.52 J/m², with a bare work function of 4.18 eV for FeNi₃ and Fe–Pd nearest across (its joined cell's furthest atom, of Pd, moved 0.33 Å)", "in the same DFT with YPd₃ ending in Pd, YPd at 1.4 Å, Pd₂ at 2.9 Å (the cut goes through a plane of Pd₂, and leaves it partly filled, with Pd) and FeNi₃ ending in FeNi, Ni₂ at 1.2 Å, FeNi at 2.5 Å, which ranks 0.20 J/m² behind: contact potential +0.28 eV and work of separation 3.40 J/m², with a bare work function of 3.91 eV for YPd₃, a bare work function of 4.18 eV for FeNi₃ and Fe–Pd nearest across (its joined cell's furthest atom, of Pd, moved 0.55 Å)", "another pair of endings ties with the first, in this ranking or in the potential's alone, so its values could have come first"], "bonding": "shortest distance across 2.40 Å (Ni–Pd, the film's atom first); contacts within 1.17 times their covalent radii and 0.7 Å of both atoms' shortest: Ni–Pd 27.6 per nm² at 2.40–2.85 Å, Fe–Pd 2.1 per nm² at 2.83 Å", "structure": {"cell_A": [[0.0, 5.774, 0.0], [-8.166, 0.0, 0.0], [0.0, 0.0, 38.4]], "symbols": "Y Pd Pd Pd Y Pd Pd Pd Y Pd Pd Pd Y Pd Pd Pd Y Pd Pd Pd Y Pd Pd Pd Y Pd Pd Pd Y Pd Pd Pd Fe Ni Ni Ni Fe Ni Ni Ni Fe Ni Ni Ni Fe Ni Ni Ni Fe Ni Ni Ni Fe Ni Ni Ni Fe Ni Ni Ni Fe Ni Ni Ni Fe Ni Ni Ni Fe Ni Ni Ni Fe Ni Ni Ni Fe Ni Ni Ni Fe Ni Ni Ni Fe Ni Ni Ni Fe Ni Ni Ni", "substrate_atoms": 32, "positions_from_the_learned_potential_A": [[-4.08, 0.01, 7.48], [-4.08, 2.89, 7.54], [-2.04, 1.43, 8.8], [-2.04, 4.35, 8.8], [-4.08, 2.89, 10.32], [-4.08, 0.0, 10.26], [-2.04, 4.33, 11.74], [-2.04, 1.44, 11.74], [-4.08, 5.76, 13.2], [-4.08, 2.9, 13.2], [-2.04, 1.49, 14.5], [-2.04, 4.31, 14.66], [-4.07, 2.9, 16.23], [-4.09, 5.71, 16.05], [-2.14, 4.43, 17.52], [-1.98, 1.28, 17.12], [-8.17, 0.01, 7.48], [-8.16, 2.89, 7.54], [-6.12, 1.43, 8.8], [-6.12, 4.35, 8.8], [-0.0, 2.89, 10.32], [-8.16, 0.0, 10.26], [-6.12, 4.33, 11.74], [-6.12, 1.44, 11.74], [-8.16, 5.76, 13.2], [-8.16, 2.9, 13.2], [-6.12, 1.48, 14.5], [-6.12, 4.31, 14.66], [-8.16, 2.9, 16.21], [-8.15, 5.71, 16.04], [-6.26, 4.45, 17.59], [-6.08, 1.31, 17.12], [-0.91, 0.59, 30.92], [-7.72, 2.51, 30.92], [-1.59, 2.51, 29.61], [-2.95, 0.59, 29.61], [-2.27, 4.44, 28.31], [-0.91, 0.59, 28.31], [-2.95, 0.59, 27.0], [-1.59, 2.51, 27.0], [-0.91, 0.59, 25.7], [-2.27, 4.44, 25.7], [-1.59, 2.51, 24.39], [-2.95, 0.59, 24.39], [-2.27, 4.44, 23.09], [-0.91, 0.59, 23.09], [-2.95, 0.59, 21.78], [-1.59, 2.51, 21.78], [-0.91, 0.59, 20.47], [-2.27, 4.44, 20.47], [-1.59, 2.51, 19.17], [-2.95, 0.59, 19.17], [-3.63, 2.51, 30.92], [-2.27, 4.44, 30.92], [-4.31, 4.44, 29.61], [-5.68, 2.51, 29.61], [-4.99, 0.59, 28.31], [-3.63, 2.51, 28.31], [-5.68, 2.51, 27.0], [-4.31, 4.44, 27.0], [-3.63, 2.51, 25.7], [-4.99, 0.59, 25.7], [-4.31, 4.44, 24.39], [-5.68, 2.51, 24.39], [-4.99, 0.59, 23.09], [-3.63, 2.51, 23.09], [-5.68, 2.51, 21.78], [-4.31, 4.44, 21.78], [-3.63, 2.51, 20.47], [-4.99, 0.59, 20.47], [-4.31, 4.44, 19.17], [-5.68, 2.51, 19.17], [-6.36, 4.44, 30.92], [-4.99, 0.59, 30.92], [-7.04, 0.59, 29.61], [-0.23, 4.44, 29.61], [-7.72, 2.51, 28.31], [-6.36, 4.44, 28.31], [-0.23, 4.44, 27.0], [-7.04, 0.59, 27.0], [-6.36, 4.44, 25.7], [-7.72, 2.51, 25.7], [-7.04, 0.59, 24.39], [-0.23, 4.44, 24.39], [-7.72, 2.51, 23.09], [-6.36, 4.44, 23.09], [-0.23, 4.44, 21.78], [-7.04, 0.59, 21.78], [-6.36, 4.44, 20.47], [-7.72, 2.51, 20.47], [-7.04, 0.59, 19.17], [-0.23, 4.44, 19.17]], "relaxed_positions_A": [[-4.08, 0.01, 7.48], [-4.08, 2.89, 7.54], [-2.04, 1.43, 8.8], [-2.04, 4.35, 8.8], [-4.08, 2.89, 10.32], [-4.08, 0.0, 10.26], [-2.04, 4.33, 11.74], [-2.04, 1.44, 11.74], [-4.08, 5.77, 13.18], [-4.08, 2.91, 13.2], [-2.04, 1.49, 14.53], [-2.05, 4.33, 14.68], [-4.07, 2.9, 16.17], [-4.09, 5.72, 16.1], [-2.13, 4.43, 17.58], [-1.98, 1.29, 17.19], [-8.17, 0.01, 7.48], [-8.16, 2.89, 7.54], [-6.12, 1.43, 8.8], [-6.12, 4.35, 8.8], [-0.0, 2.89, 10.32], [-8.16, 0.0, 10.26], [-6.12, 4.33, 11.74], [-6.12, 1.44, 11.74], [-8.17, 5.77, 13.18], [-8.17, 2.9, 13.2], [-6.12, 1.49, 14.53], [-6.12, 4.33, 14.68], [-8.16, 2.9, 16.15], [-8.17, 5.72, 16.07], [-6.24, 4.44, 17.6], [-6.09, 1.31, 17.18], [-0.91, 0.59, 30.87], [-7.72, 2.51, 30.87], [-1.59, 2.51, 29.56], [-2.95, 0.59, 29.56], [-2.27, 4.44, 28.26], [-0.91, 0.59, 28.26], [-2.95, 0.59, 26.95], [-1.59, 2.51, 26.95], [-0.91, 0.59, 25.65], [-2.27, 4.44, 25.65], [-1.59, 2.51, 24.36], [-2.96, 0.58, 24.36], [-2.27, 4.44, 23.05], [-0.92, 0.59, 23.06], [-2.96, 0.59, 21.78], [-1.6, 2.51, 21.77], [-0.93, 0.57, 20.43], [-2.26, 4.44, 20.43], [-1.57, 2.52, 19.23], [-3.02, 0.59, 19.23], [-3.64, 2.51, 30.87], [-2.27, 4.44, 30.87], [-4.32, 4.44, 29.56], [-5.68, 2.51, 29.56], [-5.0, 0.59, 28.26], [-3.64, 2.51, 28.26], [-5.68, 2.51, 26.95], [-4.32, 4.44, 26.95], [-3.64, 2.51, 25.65], [-5.0, 0.59, 25.65], [-4.31, 4.44, 24.36], [-5.68, 2.51, 24.36], [-5.0, 0.58, 23.05], [-3.63, 2.51, 23.07], [-5.67, 2.51, 21.78], [-4.31, 4.43, 21.77], [-3.64, 2.52, 20.44], [-5.0, 0.57, 20.48], [-4.25, 4.41, 19.13], [-5.68, 2.51, 19.23], [-6.36, 4.44, 30.87], [-5.0, 0.59, 30.87], [-7.04, 0.59, 29.56], [-0.23, 4.44, 29.56], [-7.72, 2.51, 28.26], [-6.36, 4.44, 28.26], [-0.23, 4.44, 26.95], [-7.04, 0.59, 26.95], [-6.36, 4.44, 25.65], [-7.72, 2.51, 25.65], [-7.04, 0.59, 24.35], [-0.23, 4.44, 24.35], [-7.72, 2.51, 23.05], [-6.35, 4.43, 23.06], [-0.23, 4.44, 21.77], [-7.05, 0.58, 21.78], [-6.33, 4.43, 20.42], [-7.73, 2.51, 20.49], [-7.07, 0.59, 19.25], [-0.17, 4.38, 19.15]], "largest_force_eV_per_A": 0.039}, "run_times": ["structure search with the learned potential PET-MAD and D3 (92 atoms): 192 s on 16 vCPUs (AMD EPYC).", "r²SCAN+rVV10 relaxation of a slab in our DFT code, 7 runs (32 to 92 atoms): 35 to 1,788 s each on 16 vCPUs (AMD EPYC, Intel Xeon).", "r²SCAN+rVV10 single point of a slab in our DFT code, 3 runs (92 atoms): 337 to 365 s each on 60 vCPUs (Intel Xeon).", "r²SCAN+rVV10 single point of a slab in our DFT code, 4 runs (32 to 60 atoms): 20 to 173 s each on 16 vCPUs (AMD EPYC).", "r²SCAN+rVV10 single point of a slab in our DFT code, with no result as it stopped with an error, 6 runs: 541 to 786 s each on 16 vCPUs (AMD EPYC)."]}